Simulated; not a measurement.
{"series": "Co on Mg's site in different crystals", "what_changes": "the host, in order of its band gap", "about": "These values are gathered from the members' own records, and the series may have further members that aren't given here. A pair of members is compared in the methods that have both. The methods disagree on it if two put it in opposite orders, each by more than any stated margin, and it's otherwise too close to tell if one is within that margin. Signs are counted likewise. A percentage is null where the mean size is within the margin. Agreement between methods doesn't show that they're right.", "quantities": [{"quantity": "the donor level, at which it stops being positive, in eV below the conduction-band bottom", "methods_and_checks": ["Each member is one guest atom in a supercell at one k-point, corrected for the cell's size, and usually by a larger cell in r²SCAN, which in narrow gaps has four. With VASP its structures were searched for in PBEsol and relaxed in r²SCAN, with rVV10 where that is named. The hybrids HSE06 and DD-RSH-CAM, in our DFT code, start mainly from those and from each other's, and r²SCAN's levels are set against HSE06's band edges, so the three aren't independent. Spin–orbit coupling is left out. Where an element has several sites, members may be on different ones. A value that isn't settled is left out, and the members' own records have further doubts. On 104 measured levels r²SCAN was 14% of the gap off on average, which passed our mark. It missed on 3d metals on a site and in Ge. On 105 measured levels HSE06 was 13% of the gap off on average, which passed our mark. It missed on 3d metals on a site, on interstitials and in Ge. On 98 measured levels DD-RSH-CAM was 16% of the gap off on average, which passed our mark. It missed on 3d metals on a site, on interstitials, in Ge, on single acceptors, on interstitial hydrogen and on 3d metals. The tests of the method as it's run here weren't blind: the calculation, and our rules for which values count, were refined after results on those cases had been seen, though nothing was fitted to them. In earlier blind tests against measurement, all three passed our mark on hydrogen and missed it on single donors, and r²SCAN passed it on 3d metals and missed it on single acceptors. A level in the gap is never negative, so the tally of signs says nothing here."], "members": [{"member": "MgZn7Se8 (F-43m)", "note": "None was found in HSE06 and DD-RSH-CAM. It has no larger supercell.", "r²SCAN": 2.38}, {"member": "MgZn3Se4 (P-43m)", "note": "None was found in HSE06 and DD-RSH-CAM. It has no larger supercell.", "r²SCAN": 2.59}, {"member": "Mg3CdTe4 (P-43m)", "note": "None was found in HSE06 and DD-RSH-CAM. It has no larger supercell.", "r²SCAN+rVV10": 2.74}, {"member": "MgZnSe2 (P-4m2)", "note": "None was found in HSE06 and DD-RSH-CAM.", "r²SCAN+rVV10": 2.67}, {"member": "MgZnO2 (Pmc2_1)", "r²SCAN": 1.91, "HSE06": 2.24, "DD-RSH-CAM": 2.92}, {"member": "MgO (Fm-3m)", "note": "It has no larger supercell.", "r²SCAN": 4.07, "HSE06": 4.84, "DD-RSH-CAM": 5.57}, {"member": "MgAl2O4 (Fd-3m)", "r²SCAN": 4.86, "HSE06": 5.26, "DD-RSH-CAM": 6.1}], "agreement": {"margin": 0.05, "all methods": {"on_each_member's_sign": {"agree": 3, "disagree": 0}, "on_each_pair's_order": {"agree": 3, "disagree": 0}}, "HSE06 against r²SCAN": {"on_each_member's_sign": {"agree": 3, "disagree": 0}, "on_each_pair's_order": {"agree": 3, "disagree": 0}, "mean_difference": 0.5, "mean_absolute_difference_as_percent_of_the_mean_size": 13.8, "mean_absolute_difference_in_changes_between_members_as_percent_of_their_mean_size": 14.9}, "DD-RSH-CAM against r²SCAN": {"on_each_member's_sign": {"agree": 3, "disagree": 0}, "on_each_pair's_order": {"agree": 3, "disagree": 0}, "mean_difference": 1.25, "mean_absolute_difference_as_percent_of_the_mean_size": 34.6, "mean_absolute_difference_in_changes_between_members_as_percent_of_their_mean_size": 16.6}}}, {"quantity": "the acceptor level, at which it turns negative, in eV above the valence-band top", "methods_and_checks": ["Each member is one guest atom in a supercell at one k-point, corrected for the cell's size, and usually by a larger cell in r²SCAN, which in narrow gaps has four. With VASP its structures were searched for in PBEsol and relaxed in r²SCAN, with rVV10 where that is named. The hybrids HSE06 and DD-RSH-CAM, in our DFT code, start mainly from those and from each other's, and r²SCAN's levels are set against HSE06's band edges, so the three aren't independent. Spin–orbit coupling is left out. Where an element has several sites, members may be on different ones. A value that isn't settled is left out, and the members' own records have further doubts. On 104 measured levels r²SCAN was 14% of the gap off on average, which passed our mark. It missed on 3d metals on a site and in Ge. On 105 measured levels HSE06 was 13% of the gap off on average, which passed our mark. It missed on 3d metals on a site, on interstitials and in Ge. On 98 measured levels DD-RSH-CAM was 16% of the gap off on average, which passed our mark. It missed on 3d metals on a site, on interstitials, in Ge, on single acceptors, on interstitial hydrogen and on 3d metals. The tests of the method as it's run here weren't blind: the calculation, and our rules for which values count, were refined after results on those cases had been seen, though nothing was fitted to them. In earlier blind tests against measurement, all three passed our mark on hydrogen and missed it on single donors, and r²SCAN passed it on 3d metals and missed it on single acceptors. A level in the gap is never negative, so the tally of signs says nothing here."], "members": [{"member": "MgZn7Se8 (F-43m)", "note": "None was found in HSE06 and DD-RSH-CAM. It has no larger supercell.", "r²SCAN": 2.35}, {"member": "MgZn3Se4 (P-43m)", "note": "None was found in HSE06 and DD-RSH-CAM. It has no larger supercell.", "r²SCAN": 2.5}, {"member": "Mg3CdTe4 (P-43m)", "note": "None was found in DD-RSH-CAM. It has no larger supercell.", "r²SCAN+rVV10": 2.15, "HSE06": 2.28}, {"member": "MgZnSe2 (P-4m2)", "note": "None was found in DD-RSH-CAM.", "r²SCAN+rVV10": 2.68, "HSE06": 2.92}, {"member": "MgZnO2 (Pmc2_1)", "note": "None was found in HSE06. None is counted, though there may be one, in r²SCAN. It isn't settled in DD-RSH-CAM."}, {"member": "MgO (Fm-3m)", "note": "It has no larger supercell.", "r²SCAN": 4.84, "HSE06": 5.1, "DD-RSH-CAM": 7.57}, {"member": "MgAl2O4 (Fd-3m)", "r²SCAN": 6.47, "HSE06": 6.65, "DD-RSH-CAM": 9.19}], "agreement": {"margin": 0.05, "all methods": {"on_each_member's_sign": {"agree": 4, "disagree": 0}, "on_each_pair's_order": {"agree": 2, "disagree": 0}}, "HSE06 against r²SCAN": {"on_each_member's_sign": {"agree": 2, "disagree": 0}, "on_each_pair's_order": {"agree": 1, "disagree": 0}, "mean_difference": 0.22, "mean_absolute_difference_as_percent_of_the_mean_size": 3.9, "mean_absolute_difference_in_changes_between_members_as_percent_of_their_mean_size": 4.9}, "DD-RSH-CAM against r²SCAN": {"on_each_member's_sign": {"agree": 2, "disagree": 0}, "on_each_pair's_order": {"agree": 1, "disagree": 0}, "mean_difference": 2.73, "mean_absolute_difference_as_percent_of_the_mean_size": 48.2, "mean_absolute_difference_in_changes_between_members_as_percent_of_their_mean_size": 0.6}}}, {"quantity": "formation energy from the elements at 0 K, with the Fermi level in mid-gap, in eV", "methods_and_checks": ["The guest comes from its element at 0 K, and any atom that it replaces returns to its own, so no compound limits their chemical potentials. The Fermi level is in the middle of HSE06's gap, and each method has its own lowest charge there. The elements have r²SCAN's structures and magnetic orders in each method, but for weak moments and moves worth under 0.05 eV, and any change that r²SCAN found in a larger supercell is added in each. Unless it's noted otherwise, the r²SCAN and rev-vdW-DF2 values are VASP's, shifted by our DFT code's difference from it on single points in r²SCAN. The HSE06 value comes from the same code and supercells as its levels, with no dispersion forces. The rev-vdW-DF2 value comes from single points in VASP on r²SCAN's structures and spins, at each charge within 0.5 eV of the lowest in r²SCAN. HSE06's and rev-vdW-DF2's formation energies haven't been checked against measurements."], "members": [{"member": "MgZn7Se8 (F-43m)", "note": "HSE06's value rests on elemental Co, and a hybrid is poorly suited to a magnetic metal. It has no larger supercell.", "r²SCAN": 2.17, "HSE06": 1.09, "rev-vdW-DF2": 2.65}, {"member": "MgZn3Se4 (P-43m)", "note": "HSE06's value rests on elemental Co, and a hybrid is poorly suited to a magnetic metal. It has no larger supercell.", "r²SCAN": 2.26, "HSE06": 1.16, "rev-vdW-DF2": 2.73}, {"member": "Mg3CdTe4 (P-43m)", "note": "HSE06's value rests on elemental Co, and a hybrid is poorly suited to a magnetic metal. It has no larger supercell.", "r²SCAN+rVV10": 2.33, "HSE06": 1.19, "rev-vdW-DF2": 2.7}, {"member": "MgZnSe2 (P-4m2)", "note": "HSE06's value rests on elemental Co, and a hybrid is poorly suited to a magnetic metal.", "r²SCAN+rVV10": 2.38, "HSE06": 1.19, "rev-vdW-DF2": 2.79}, {"member": "MgZnO2 (Pmc2_1)", "note": "The charge in mid-gap is +1 in r²SCAN, 0 in HSE06, +1 in rev-vdW-DF2. HSE06's value rests on elemental Co, and a hybrid is poorly suited to a magnetic metal.", "r²SCAN": 3.47, "HSE06": 2.34, "rev-vdW-DF2": 4.03}, {"member": "MgO (Fm-3m)", "note": "HSE06's value rests on elemental Co, and a hybrid is poorly suited to a magnetic metal. It has no larger supercell.", "r²SCAN": 3.74, "HSE06": 2.5, "rev-vdW-DF2": 4.48}, {"member": "MgAl2O4 (Fd-3m)", "note": "HSE06's value rests on elemental Co, and a hybrid is poorly suited to a magnetic metal.", "r²SCAN": 3.63, "HSE06": 2.4, "rev-vdW-DF2": 4.43}], "agreement": {"margin": 0.1, "all methods": {"on_each_member's_sign": {"agree": 7, "disagree": 0}, "on_each_pair's_order": {"agree": 13, "disagree": 0, "too_close_to_tell": 8}}, "rev-vdW-DF2 against HSE06": {"on_each_member's_sign": {"agree": 7, "disagree": 0}, "on_each_pair's_order": {"agree": 13, "disagree": 0, "too_close_to_tell": 8}, "mean_difference": 1.71, "mean_absolute_difference_as_percent_of_the_mean_size": 100.6, "mean_absolute_difference_in_changes_between_members_as_percent_of_their_mean_size": 32.1}, "r²SCAN against HSE06": {"on_each_member's_sign": {"agree": 5, "disagree": 0}, "on_each_pair's_order": {"agree": 7, "disagree": 0, "too_close_to_tell": 3}, "mean_difference": 1.16, "mean_absolute_difference_as_percent_of_the_mean_size": 60.9, "mean_absolute_difference_in_changes_between_members_as_percent_of_their_mean_size": 11.1}, "r²SCAN+rVV10 against HSE06": {"on_each_member's_sign": {"agree": 2, "disagree": 0}, "on_each_pair's_order": {"agree": 0, "disagree": 0, "too_close_to_tell": 1}, "mean_difference": 1.17, "mean_absolute_difference_as_percent_of_the_mean_size": 97.9, "mean_absolute_difference_in_changes_between_members_as_percent_of_their_mean_size": null}}}]}